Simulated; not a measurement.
{"formula": "LaCu2Ag", "space_group": "Cmcm", "property": "electric field gradients and quadrupole couplings", "method": {"name": "r²SCAN", "program": "dft", "known_error": "In our tests on 74 crystals, 83 quadrupole couplings of various elements lay typically 10% from the measured ones, and within 25% four times in five, though small ones can be far off."}, "notes": ["The gradients are for atoms at rest. Vzz is the tensor's principal value of largest size. A coupling is the size of eQVzz/h, for the isotope's tabulated quadrupole moment Q (Stone, IAEA, INDC(NDS)-0833, 2021). A site's number counts its element's sites in the structure's order."], "caution": "Some of these results are doubtful; see the notes after them.", "values": {"sites": {"La": {"Vzz_1e21_V_per_m2": 1.03, "asymmetry": 0.79, "isotope": "139La", "quadrupole_coupling_size_MHz": 5.14, "highest_NQR_line_MHz": 1.03}, "Cu1": {"Vzz_1e21_V_per_m2": -2.81, "asymmetry": 0.75, "Vzz_axis": "along b (towards a neighbouring Ag)", "isotope": "63Cu", "quadrupole_coupling_size_MHz": 14.9, "highest_NQR_line_MHz": 8.14}, "Cu2": {"Vzz_1e21_V_per_m2": 2.32, "asymmetry": 0.87, "Vzz_axis": "along b", "isotope": "63Cu", "quadrupole_coupling_size_MHz": 12.3, "highest_NQR_line_MHz": 6.9}, "Ag": {"Vzz_1e21_V_per_m2": -11.4, "asymmetry": 0.96}}}, "structure": {"cell": {"a": 4.055, "b": 18.549, "c": 4.308}, "sites": [["La", "4c", 0, 0.1203, 0.25], ["Cu", "4c", 0, 0.3161, 0.25], ["Cu", "4c", 0, 0.7478, 0.25], ["Ag", "4c", 0, 0.4558, 0.25]], "relaxed_in": "r²SCAN", "starting_structure": "a calculated one from the Alexandria database"}, "ground_state": {"method": "r²SCAN", "program": "dft", "energy_above_hull_meV_per_atom": 41, "magnetic_order": "none"}, "notes_on_the_results": {"notes": ["By Löwdin's projections, Cu1's d orbitals hold 9.75 electrons, and dxy + dx²−y² − (dxz + dyz)/2 − dz² is −0.02, with z along the axis of Vzz; Cu2's d orbitals hold 9.76 electrons, and dxy + dx²−y² − (dxz + dyz)/2 − dz² is +0.02, with z along the axis of Vzz. These counts move charge from anions to cations, so they compare only between sites with like neighbours, and to about 0.03 electron. A positive imbalance makes Vzz more positive, but uneven p orbitals, which aren't counted, often outweigh it.", "At La and Ag, a coarser mesh of k-points may change the gradient by up to a quarter, or by 0.04 × 10²¹ V/m² where it is small.", "Where the asymmetry is near 1, Vzz's sign and axis say little.", "The remaining notes are on the crystal's structure and ground state.", "The crystal's relaxation moved far from the starting structure.", "The crystal's relaxation began in space group P2_1/m with 8 atoms in the primitive cell, and ended within 0.03 Å of the higher symmetry of space group Cmcm."]}, "run_times": {"this_property": ["r²SCAN single point with electric field gradients, 2 runs (8 atoms): 30 s (1,248 k-points) and 39 s (2,464 k-points) on 16 vCPUs (AMD EPYC).", "r²SCAN single point (8 atoms, 540 k-points): 18 s on 16 vCPUs (AMD EPYC).", "Together these used 23 vCPU-minutes."]}}